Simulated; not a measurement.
{"formula": "Te2Se", "space_group": "R3m", "property": "core-level shift in X-ray photoemission", "of": {"line": "Te 3d", "reference": "NiTe₂, in space group 164"}, "method": {"name": "r²SCAN without spin–orbit coupling, with a core electron taken out of one atom in a supercell of 48 atoms, and the valence electrons relaxed (ΔSCF). Our own script subtracts the reference crystal's result", "program": "VASP 6.6.1, with our DFT code and pydefect 0.10.1 for a charged supercell's images", "known_error": "In our tests on 31 lines of mostly covalent crystals with a gap and no oxygen or halogen, it missed the measured shifts by 0.3 eV on average, usually too high, and by about 0.9 in diamond, AlN and ZnS, while in ionic oxides most shifts were about 1 eV too high."}, "notes": ["The hole leaves the supercell charged. The screening part includes a correction of +0.08 eV for its periodic images, with the electrons' permittivity of 13.1 to 27.1 that our DFT code gives in r²SCAN.", "Counted from the valence band's top, as the known error's measurements of such crystals are too, a shift tells as much of that top as of the atom's charge. Counted from the Fermi level, as most spectra are, the line would lie higher by up to that top's real distance from the conduction band. The top is r²SCAN's, whose error differs between kinds of state, so a small shift between two crystals with unlike tops may be the functional's.", "If the valence band's top is mainly of the p states of Te, spin–orbit coupling would raise it, and the shift with it, by tenths of an eV.", "The sites of Te are numbered as the structure lists them, and a value without a site is the mean over its atoms.", "A positive shift is a higher binding energy than the reference's. The initial-state part is from the level's depth in the ground state, and the screening part is positive where the hole is screened less well than in the reference. Satellites, vibrations and surfaces are left out.", "The level's depth is from the crystal's own cell, and the screening part from two runs of the supercell with the same settings, with the hole and without. There the hole's atom is a species of its own, and the others may have softer PAW files.", "The reference was calculated at its measured structure.", "The remaining notes are on the crystal's structure and ground state.", "Without spin–orbit coupling, a narrow gap in r²SCAN+rVV10 of a compound of Sb, Te, Hg or Tl can be too wide as well as too narrow.", "With spin–orbit coupling a gap in r²SCAN+rVV10 is usually too narrow, so it needn't be nearer the real one than the gap without."], "values": {"binding_energy_from_the_valence_band_top_eV": 573.1, "binding_energy_shift_eV": 0.48, "initial_state_part_eV": 0.15, "screening_part_eV": 0.33, "binding_energy_from_the_valence_band_top_by_site_eV": {"Te1": 572.2, "Te2": 574.01}, "binding_energy_shift_by_site_eV": {"Te1": -0.42, "Te2": 1.39}, "initial_state_part_by_site_eV": {"Te1": -0.64, "Te2": 0.93}, "screening_part_by_site_eV": {"Te1": 0.21, "Te2": 0.46}, "counted_from": "the valence band's top", "reference_counted_from": "the Fermi level"}, "structure": {"cell": {"a": 4.064, "c": 19.471}, "sites": [["Te", "3a", 0, 0, 0], ["Te", "3a", 0, 0, 0.237], ["Se", "3a", 0, 0, 0.4878]], "relaxed_in": "r²SCAN+rVV10", "starting_structure": "a calculated one from the Open Quantum Materials Database"}, "ground_state": {"method": "r²SCAN+rVV10", "program": "our DFT code", "energy_above_hull_meV_per_atom": 61, "magnetic_order": "none"}, "notes_on_the_results": {"notes": ["The remaining notes are on the crystal's structure and ground state.", "The crystal lies 61 meV per atom above another structure of this formula, one from our own calculations in space group C2, whose strongest bonds, judged by their lengths, form chains."]}, "run_times": {"this_property": ["Our DFT code, r²SCAN DFPT permittivity and Born charges with their ground state (3 atoms, 392 k-points, 1,568-point k-mesh for the density and further k-points of its own for the field's response): 2.2 min on 4 vCPUs (AMD EPYC).", "pydefect, image-charge correction: 2 s on 4 vCPUs (AMD EPYC).", "Its runs, timed or not, include those on its reference."]}}